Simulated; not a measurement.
{"series": "decomposition of an adsorbed fragment, as the reaction changes (crystal: Si; face: (001)-2×1; cover of the other sites: none; site: neighbouring atoms of two dimers in one row; other atom's group: CH₃)", "what_changes": "the reaction", "about": "These values are gathered from the members' own records, and the series may have further members that aren't given here. A pair of members is compared in the methods that have both. The methods disagree on it if two put it in opposite orders, each by more than any stated margin, and it's otherwise too close to tell if one is within that margin. Signs are counted likewise. A percentage is null where the mean size is within the margin. Agreement between methods doesn't show that they're right.", "quantities": [{"quantity": "the reaction energy, in eV", "methods_and_checks": ["Plane-wave PAW DFT on slabs in VASP 6.6.1, with no zero-point terms. A learned potential proposed the structures, r²SCAN+rVV10 converged them, and any other method is a single point on those. This sort of step missed our check against measurements. Against a barrier that we estimated from the measured lifetime of SiH₃ on Si(001) and an assumed prefactor, with zero-point terms added and the lowest of our mechanisms, r²SCAN+rVV10 was 0.34 eV too low (36% of its size). On the same structures the error was 0.34 eV (37%) in HSE06-D3(BJ), 0.53 eV (56%) in rev-vdW-DF2, 0.40 eV (43%) in RPBE. These checks, and any counts of repeated searches, are from calculations in our DFT code, another code. On our DFT code's structures for 81 cases, VASP's barriers and energies differed from that code's by a mean 0.016 eV in r²SCAN+rVV10 (1.4% of their mean size), by 0.009 eV or less in HSE06-D3(BJ) and RPBE (under 1%), and by 0.031 eV in rev-vdW-DF2 (3%). In the 38 quickest of 64 cases that were repeated whole, r²SCAN+rVV10's values differed by a median 0.013 eV (1%). But three of those searches ended with another path or site, and had values up to fourfold, or 1.5 eV, apart. RPBE has no dispersion term, so can put a state that dispersion binds, as it does a large adsorbed molecule, far too high. The methods' agreement is therefore also counted without it."], "members": [{"member": "Al(CH₃)₂* → AlCH₃* + CH₃*, at neighbouring atoms of two dimers in one row (Si–Al(CH₃)₂ and Si–CH₃)", "note": "Its own record lists a doubt.", "r²SCAN+rVV10": -1.28, "HSE06-D3(BJ)": -1.31, "rev-vdW-DF2": -1.09, "RPBE": -1.03}, {"member": "Ga(CH₃)₂* → GaCH₃* + CH₃*, at neighbouring atoms of two dimers in one row (Si–Ga(CH₃)₂ and Si–CH₃)", "note": "Its own record lists a doubt.", "r²SCAN+rVV10": -1.51, "HSE06-D3(BJ)": -1.5, "rev-vdW-DF2": -1.36, "RPBE": -1.27}], "agreement": {"margin": 0.03, "all methods but RPBE": {"on_each_member's_sign": {"agree": 2, "disagree": 0}, "on_each_pair's_order": {"agree": 1, "disagree": 0}}, "all methods": {"on_each_member's_sign": {"agree": 2, "disagree": 0}, "on_each_pair's_order": {"agree": 1, "disagree": 0}}, "HSE06-D3(BJ) against r²SCAN+rVV10": {"on_each_member's_sign": {"agree": 2, "disagree": 0}, "on_each_pair's_order": {"agree": 1, "disagree": 0}, "mean_difference": -0.01, "mean_absolute_difference_as_percent_of_the_mean_size": 1.4, "mean_absolute_difference_in_changes_between_members_as_percent_of_their_mean_size": 17.4}, "rev-vdW-DF2 against r²SCAN+rVV10": {"on_each_member's_sign": {"agree": 2, "disagree": 0}, "on_each_pair's_order": {"agree": 1, "disagree": 0}, "mean_difference": 0.17, "mean_absolute_difference_as_percent_of_the_mean_size": 12.2, "mean_absolute_difference_in_changes_between_members_as_percent_of_their_mean_size": 17.4}, "RPBE against r²SCAN+rVV10": {"on_each_member's_sign": {"agree": 2, "disagree": 0}, "on_each_pair's_order": {"agree": 1, "disagree": 0}, "mean_difference": 0.245, "mean_absolute_difference_as_percent_of_the_mean_size": 17.6, "mean_absolute_difference_in_changes_between_members_as_percent_of_their_mean_size": 4.3}}}]}